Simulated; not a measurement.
{"formula": "KMnInF6", "space_group": "P-31c", "property": "relaxed structure and formation energy", "method": {"name": "r²SCAN+U (U = 1.7 eV on Mn)", "program": "dft", "known_error": "On oxides and halides with a U in our tests, it missed measured formation enthalpies by 0.03 eV per atom and volumes by 1% on average. Its competing phases and elements may have used any of our builds. Put on one zero, their energies agreed within 0.13 meV per atom in nine of ten, but about one magnetic run in fifty ended in another state."}, "notes": ["A learned potential took the relaxation's first steps, and DFT finished it. No distortion of lower symmetry was looked for, except any that an order of spins or orbitals brings, so the crystal may be unstable against one.", "The hull is built from a list of measured and predicted phases of these elements, in the same method. Most of those were relaxed by a learned potential and then loosely by DFT, which in a few left the potential's cell as it was.", "The energies of the metals with a U, and of O₂, F₂ and Cl₂, each have a shift that is fitted to measured formation enthalpies.", "In our tests on fluorides of Cr and Co, the method favoured the metal's higher valence by about 0.2 eV per metal atom, which bears on the energy above the hull.", "The formation energy is relative to bcc K, Mn's fitted energy, tetragonal In and F₂'s fitted energy.", "Our list of phases has no other structure of this formula, so none was compared.", "In our tests on five chlorides and bromides, the gap in r²SCAN with a U was up to 1.5 eV too narrow. We have tested no fluoride, whose gap may be several eV too narrow.", "r²SCAN+U can choose the wrong magnetic order, or give one to a crystal that really has none."], "caution": "Some of these results are doubtful; see the notes after them.", "values": {"formation_energy_eV_per_atom": -2.931, "energy_above_hull_meV_per_atom": 25, "band_gap_eV": 3.18, "gap_is_direct": true, "least_direct_gap_eV": 3.18, "density_g_per_cm3": 3.5, "volume_Å3_per_atom": 17.02, "magnetic_order": "ferromagnetic", "kind_of_order_is_decided_in_this_method": false, "net_moment_μB_per_formula_unit": 5.0, "dimensions_of_bonding": 3, "is_polar": false, "nearest_neighbours_Å": {"In–F": 2.09, "Mn–F": 2.13, "K–F": 2.68}, "neighbours": {"K": "6 F at 2.68 Å [KF₆ octahedron, angles 87 to 93°]", "Mn": "6 F at 2.13 Å [MnF₆ octahedron, angles 77 to 95°]", "In": "6 F at 2.09 Å [InF₆ octahedron, angles 79 to 94°]", "F": "1 In at 2.09 Å, 1 Mn at 2.13 Å (In–F–Mn 102°) and 1 K at 2.68 Å"}, "shortest_distances_of_other_pairs_Å": {"Mn–In": 3.27}, "lowest_mixture_of_other_formulas": [{"formula": "KIn2F7", "space_group": "Immm", "share_of_atoms": 0.556, "formation_energy_eV_per_atom": -2.916, "structure_is_from": "the Materials Project"}, {"formula": "KMnF3", "space_group": "Pm-3m", "share_of_atoms": 0.278, "formation_energy_eV_per_atom": -3.035, "structure_is_from": "the Materials Project"}, {"formula": "MnF2", "space_group": "P4_2/mnm", "share_of_atoms": 0.167, "formation_energy_eV_per_atom": -2.953, "structure_is_from": "the Materials Project"}], "energy_above_that_mixture_meV_per_atom": 25}, "structure": {"cell": {"a": 5.667, "c": 11.02}, "sites": [["K", "2b", 0, 0, 0], ["Mn", "2c", "1/3", "2/3", 0.25], ["In", "2d", "2/3", "1/3", 0.25], ["F", "12i", 0.0057, 0.3766, 0.6483]], "relaxed_in": "r²SCAN+U (U = 1.7 eV on Mn)", "before_relaxation": {"source": "a calculated one from the Alexandria database", "space_group": "P-31c", "cell": {"a": 5.762, "c": 11.071}, "sites": [["K", "2b", 0, 0, 0], ["Mn", "2c", "1/3", "2/3", 0.25], ["In", "2d", "2/3", "1/3", 0.25], ["F", "12i", 0.0051, 0.3779, 0.6476]]}}, "notes_on_the_results": {"notes": ["The lowest orders that were compared lie within 1 meV per magnetic atom of each other, so in this method the crystal would order only below about 10 K, if at all, unless other pairs of spins couple more strongly.", "Through its 6 F, Mn shares edges with 3 In. Through its 6 F, In shares edges with 3 Mn. That count leaves out K.", "The magnetic order is undecided, since the lowest states are too close to rank with confidence.", "The gap depends on the order: in r²SCAN+U and on the same k-points, another state, with opposed spins and no net moment, has a gap that is 0.11 eV wider.", "Occupations of the d shells' natural orbitals, out of 1 for each spin, with U = 1.7 eV on Mn: Mn, majority 1.00 × 3, 0.99 × 2 and minority 0.07 × 2, 0.02 × 3.", "The band gap is direct, at Γ. Both edges of the gap belong to the majority spin."]}, "run_times": {"relaxation_and_ground_state": ["The learned potential PET-OMat, first guess at the structure, which DFT may not use (18 atoms): 13 s on 4 vCPUs (Intel Xeon).", "r²SCAN+U single point, 3 runs (18 atoms, 32 k-points, spin-polarised): from 20 s to 25 s (both of those: light settings) on 4 vCPUs (Intel Xeon), summing to 70 s.", "r²SCAN+U single point, 6 runs (spin-polarised): from 8 s (36 atoms, 16 k-points, light settings) to 28 s (18 atoms, 196 k-points) on 16 vCPUs, summing to 88 s.", "r²SCAN+U relaxation (18 atoms, 32 k-points, spin-polarised, 6 steps): 14 s on 16 vCPUs (Intel Xeon).", "r²SCAN+U single point with band energies, 2 runs (18 atoms, 196 k-points, spin-polarised): 9 s (bands at 15 k-points) and 18 s (bands at 36 k-points) on 16 vCPUs.", "Together these used 40 vCPU-minutes."]}}